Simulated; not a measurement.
{"formula": "Zn2VO(PO4)2", "space_group": "I4cm", "property": "core-level binding energy in X-ray photoemission", "of": {"line": "P 2p3/2"}, "method": {"name": "HSE06 without the valence electrons' spin–orbit coupling, with a core electron taken out of one atom in a supercell of 56 atoms, and the valence electrons relaxed (ΔSCF)", "program": "dft", "known_error": "In our tests without moments, this calculation in HSE06 missed 25 measured lines of B to Ti by 0.45 eV on average, mostly on the low side."}, "notes": ["The spins were started in the crystal's antiferromagnetic order, but without its U.", "Counted from the valence band's top, an energy tells as much of that top as of the atom's charge, and a spectrum that is counted from the Fermi level would lie higher.", "The energies are the calculation's own, with no measured line to set their scale. In the supercell, the DFT code's search for a lower state of the electrons was off. Satellites, vibrations and surfaces are left out.", "The remaining notes are on the crystal's structure and ground state.", "r²SCAN+U can choose the wrong magnetic order, or give one to a crystal that really has none.", "A U can give moments to a compound with one d electron that really has none, as it does the metal SrVO₃, and VO₂, whose ions really pair."], "structure": {"cell": {"a": 8.91, "c": 9.07}, "sites": [["Zn", "8c", 0.1182, 0.6182, 0], ["V", "4a", 0, 0, 0.164], ["P", "8c", 0.1937, 0.6937, 0.6448], ["O", "4a", 0, 0, 0.3382], ["O", "8c", 0.105, 0.605, 0.5275], ["O", "8c", 0.1493, 0.6493, 0.797], ["O", "16d", 0.1354, 0.173, 0.6121]], "relaxed_in": "r²SCAN+U (U = 1 eV on V)", "starting_structure": "a measured one from the Crystallography Open Database"}, "values": {"binding_energy_from_the_valence_band_top_eV": 131.08, "counted_from": "the valence band's top"}, "ground_state": {"method": "r²SCAN+U", "program": "dft", "energy_above_hull_meV_per_atom": 5, "magnetic_order": "antiferromagnetic"}, "notes_on_the_results": {"notes": ["The same calculation in plain r²SCAN gives 134.52 eV. Part of that difference is the core's own, and alike in all of the element's crystals.", "The hole leaves the supercell charged. The DFT code adds 0.75 eV for its periodic images, with the electrons' permittivity of 2.9 to 3.1 that it gives in PBEsol+U."]}, "run_times": {"this_property": ["HSE06 single point (28 atoms, 16 k-points, spin-polarised): 3.1 min on 16 vCPUs (AMD EPYC).", "PBEsol+U DFPT permittivity and Born charges with their ground state (28 atoms, 3×3×3 k-mesh, further k-points of its own for the field's response, spin-polarised): 48 s on 16 vCPUs (AMD EPYC).", "pydefect, image-charge correction: 2 s on 4 vCPUs (AMD EPYC).", "HSE06 ΔSCF core-level binding energy from a ground state and a core-hole run (56 atoms, 8 k-points, spin-polarised): 17 min on 32 vCPUs (AMD EPYC).", "r²SCAN+U single point (28 atoms, 16 k-points, spin-polarised): 19 s on 4 vCPUs (AMD EPYC).", "r²SCAN single point (28 atoms, 16 k-points, spin-polarised): 38 s on 4 vCPUs (AMD EPYC).", "r²SCAN ΔSCF core-level binding energy from a ground state and a core-hole run (56 atoms, 8 k-points, spin-polarised): 1.9 min on 16 vCPUs (AMD EPYC).", "Together these used 11 vCPU-hours."]}}